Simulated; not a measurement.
{"formula": "Tl3ScF6", "space_group": "Fm-3m", "property": "surface energy and band edges", "of": {"face": "(1 0 0)", "termination": "half a plane of Tl, with F at 0.30 Å beneath it as cut"}, "method": {"name": "r²SCAN on a slab", "program": "dft"}, "notes": ["The cut leaves half of one plane on each side, and a face that ends in a whole plane can have very different values.", "The cut breaks 33.0 Tl–F (2.60 to 3.27 Å) bonds per nm², for the two new faces together.", "The slab is bare and stoichiometric. A learned potential (PET-OMat) chose its cut and starting positions, from which r²SCAN relaxed it, with its middle held.", "The values leave out spin–orbit coupling.", "The remaining notes are on the crystal's structure and ground state.", "The gap of a halide in r²SCAN is typically 25 to 35% too narrow, by our tests.", "With spin–orbit coupling a gap in r²SCAN is usually too narrow, so it needn't be nearer the real one than the gap without."], "caution": "Some of these results are doubtful; see the notes after them.", "structure": {"cell": {"a": 9.208}, "sites": [["Tl", "4a", 0, 0, 0], ["Tl", "8c", 0.25, 0.25, 0.25], ["Sc", "4b", 0.5, 0.5, 0.5], ["F", "24e", 0.282, 0, 0]], "relaxed_in": "r²SCAN", "starting_structure": "a calculated one from the Materials Cloud three-dimensional crystals database, as copied in the data set Massive Atomic Diversity", "slab": {"atoms": 100, "thickness_A": 23.0, "surface_cell": {"a": 9.21, "b": 9.21, "gamma": 90.0}}}, "values": {"surface_energy_J_per_m2": null, "ionisation_energy_eV": null, "electron_affinity_eV": null}, "ground_state": {"method": "r²SCAN", "program": "dft", "energy_above_hull_meV_per_atom": 51, "magnetic_order": "none"}, "notes_on_the_results": {"notes": ["More than 3.5 Å below the face, neighbouring atoms move 0.8 Å against each other as the slab relaxes, so it may no longer be a piece of this crystal. The relaxed slab lies lower in energy than the crystal. So its figures are unreliable, and none is given as a value.", "The remaining notes are on the crystal's structure and ground state.", "The crystal lies 51 meV per atom above another structure of this formula, one from our own calculations in space group C2/c."], "on_the_method": {"known_error": "None applies, since it gives no value."}}, "run_times": {"this_property": ["The learned potential PET-OMat, first guess at the structure, which DFT may not use (10 atoms): 9 s on 4 vCPUs (AMD EPYC).", "The learned potential PET-OMat, screening and relaxations of candidate slabs, 3 runs (at most 128 atoms): from 1.8 min (1 face) to 7.1 min (7 faces) on 16 vCPUs (AMD EPYC), summing to 13 min.", "r²SCAN relaxation in a fixed cell, 5 runs (cell with vacuum): from 18 s (60 atoms, 4 k-points, 5 steps) to 79 s (100 atoms, 4 k-points, 12 steps) on 16 vCPUs (AMD EPYC), summing to 3.3 min.", "r²SCAN single point, 5 runs (cell with vacuum): from 19 s (40 atoms, 12 k-points) to 44 s (100 atoms, 9 k-points) on 16 vCPUs (AMD EPYC), summing to 2.3 min.", "r²SCAN single point, 3 runs: from 8 s (10 atoms, 96 k-points) to 13 s (20 atoms, 40 k-points) on 4 vCPUs (AMD EPYC), summing to 31 s.", "r²SCAN single point with band energies, 2 runs (cell with vacuum): 51 s (60 atoms, 12 k-points, bands at 14 k-points) and 79 s (100 atoms, 9 k-points, bands at 12 k-points) on 16 vCPUs (AMD EPYC).", "r²SCAN single point with band energies, 2 runs (10 atoms, bands at 1 k-point): 5 s (3×3×3 k-mesh) and 6 s (4×4×4 k-mesh) on 4 vCPUs (AMD EPYC).", "HSE06 single point with band energies (10 atoms, 3×3×3 k-mesh, bands at 2 k-points): 9 s on 16 vCPUs (AMD EPYC).", "Together these used 5.6 vCPU-hours.", "These runs were for 3 cuts of its faces together."]}}